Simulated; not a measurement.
{"subject": "Diffusion of the Ti vacancy along the Σ3 (112)[1-10] symmetric tilt boundary of TiN (rock salt)", "series": ["Vacancies, alone or with a guest, diffusing along the Σ3 (112)[1-10] symmetric tilt boundary of TiN (rock salt), in which the moving element changes", "Diffusion of the Ti vacancy along grain boundaries of TiN (rock salt), in which the boundary changes"], "method": "Plane-wave PAW r²SCAN, at a cutoff of 510 eV, with no spin–orbit coupling, zero-point energy, tunnelling or entropy. The periodic cell has 240 sites and one defect, 9.5 Å from its images. Its size is fixed, as are the atoms at its second boundary, 13.4 Å away. The perfect crystal's cell has 128 sites, and meshes that are about as dense. A learned potential proposed the defect's forms and the hops between them, some of several atoms at once, within about 4.5 Å of the boundary. An optimiser of ours then relaxed on r²SCAN's forces the forms that might be lowest, and the forms and saddles of the lowest routes, aiming at 0.03 eV/Å, on 4 k-points and with a Gaussian smearing of 0.25 eV. Those runs had no spin. Hops in which atoms pass from site to site in a ring round the cell were left out. Each relaxed hop was traced from end to end, in steps that move no atom by more than about 1 Å, so a short one may have no points but its ends and its top. No frequencies were calculated. Each energy is a single point on 24 k-points, with a search for lower electronic states, extrapolated from a smearing of 0.15 eV. There the program solves a few k-points and interpolates to the rest, and the search's trials take a coarser mesh. The other methods are such single points on r²SCAN's deciding structures, on 24 k-points, scaled to their own volume of TiN: PBEsol (480 eV, lengths × 0.9931) and RPBE (480 eV, lengths × 1.01). Lengths, charges and moments are r²SCAN's. A route is a chain of hops that carries the defect on without end, at least partly along the named direction, and its migration barrier is its highest point over that defect's lowest form. Of the host's atoms only Ti was sent from site to site, so forms and routes with antisites weren't sought, though any that turned up count. They could raise or lower the barrier. The clean boundary has the crystal's composition, and a strongly bound defect may mean that a real one doesn't. Each migration barrier counts from the lowest state in its own cell, so where the boundary binds the mover it can have a higher one than the crystal and still carry more.", "known_errors": "In random cases without a gap, a second search, twice as hard and on another potential, changed the easiest direction's value by 0.03 eV on average (2% of the mean value), and by over 0.1 eV in 4 of 32, and the other direction's by 0.02 eV on average (1% of the mean value), and by over 0.1 eV in 3 of 32. In tests, mostly of metals' grain boundaries, a new search in a cell of about twice the area changed the easiest direction's value by 0.15 eV on average (8% of the mean value), and by over 0.1 eV in 7 of 12, and the other direction's by 0.13 eV on average (6% of the mean value), and by over 0.1 eV in 3 of 11. One ordered boundary or interface at 0 K isn't a real one, which is more disordered and has many routes.", "lab_check": "Too few measurements could be compared to pass or fail our migration barriers in conducting compounds. The mean error of r²SCAN was 1.56 eV for 3 loosely measured activation energies of guests in films of TiN (205% of their size, with all of ours too high). Such measurements disagree widely, and a film may have open gaps between its grains.", "clean_boundary": {"method": "r²SCAN", "crystal": "rock salt", "sigma": 3, "disorientation_deg": 60.0, "energy_J_m2": 2.389, "excess_volume_A": 0.42, "roomiest_hole_radius_A": 1.92, "roomiest_hole_radius_in_the_bulk_A": 1.83, "repeat_in_coincidence_cells": 1, "found_by": "A search of 555 trials on interatomic potentials, ranked by the learned PET-MAD, varied the grains' slide, the boundary's number of atoms and its repeat, at the crystal's composition. r²SCAN relaxed the lowest candidates, and this is the lowest of those that ended soundly, or the simplest that ties with it."}, "in_the_perfect_crystal": [{"defect": "the Ti vacancy", "searched": {"PET-MAD": {"starts": 5, "forms": 1, "paths": 2}, "r²SCAN": {"forms": 1, "paths": 1, "further_tops_looked_at": 1}}, "forms": [{"form": "A", "emptiest_Ti_site_before_it_was_emptied": {"neighbours_A": {"N": [2.12, 2.12, 2.12, 2.12, 2.12, 2.12]}, "next_atom_beyond_those_A": 2.99, "Voronoi_volume_A3": 9.5}, "nearest_atom_to_that_site_now_A": 2.18, "over_the_lowest_form_eV": {"r²SCAN": 0.0}}], "main_hops": [{"hop": 1, "between_forms": ["A", "A"], "atoms_that_move_A": [["Ti", 2.84]], "Ti_at_the_top": {"neighbours_A": {"N": [1.86, 1.86, 2.13, 2.13]}, "next_atom_beyond_those_A": 2.47, "Voronoi_volume_A3": 10.8, "Bader_charge_e": 1.8}, "top_over_its_two_ends_eV": {"r²SCAN": [3.87, 3.87]}, "top_over_the_lowest_form_eV": {"r²SCAN": 3.87}}], "lowest_route_in_any_direction": {"hops_in_a_repeat": 1, "repeat_A": 3.0, "highest_hop": 1, "migration_barrier_eV": {"r²SCAN": 3.87, "PBEsol": 4.01, "RPBE": 3.53}}}], "at_the_boundary": [{"defect": "the Ti vacancy", "searched": {"PET-MAD": {"starts": 30, "forms": 10, "paths": 102}, "r²SCAN": {"forms": 8, "paths": 6, "further_tops_looked_at": 1}}, "forms": [{"form": "A", "emptiest_Ti_site_before_it_was_emptied": {"height_A": 1.25, "neighbours_A": {"N": [2.0, 2.05, 2.05, 2.2, 2.2], "Ti": [2.5]}, "next_atom_beyond_those_A": 2.86, "Voronoi_volume_A3": 10.4}, "nearest_atom_to_that_site_now_A": 2.0, "over_the_lowest_form_eV": {"r²SCAN": 0.0}}, {"form": "B", "emptiest_Ti_site_before_it_was_emptied": {"height_A": 3.7, "neighbours_A": {"N": [2.1, 2.11, 2.11, 2.14, 2.14, 2.2]}, "next_atom_beyond_those_A": 2.87, "Voronoi_volume_A3": 9.7}, "nearest_atom_to_that_site_now_A": 2.14, "over_the_lowest_form_eV": {"r²SCAN": 0.32}}, {"form": "C", "emptiest_Ti_site_before_it_was_emptied": {"height_A": 4.49, "neighbours_A": {"N": [2.07, 2.11, 2.11, 2.12, 2.12, 2.14]}, "next_atom_beyond_those_A": 2.96, "Voronoi_volume_A3": 9.4}, "nearest_atom_to_that_site_now_A": 2.12, "over_the_lowest_form_eV": {"r²SCAN": 0.79}}, {"form": "D", "emptiest_Ti_site_before_it_was_emptied": {"height_A": 1.82, "neighbours_A": {"N": [2.04, 2.04, 2.14, 2.14, 2.2, 2.32]}, "next_atom_beyond_those_A": 2.91, "Voronoi_volume_A3": 10.0}, "nearest_atom_to_that_site_now_A": 2.18, "over_the_lowest_form_eV": {"r²SCAN": 1.09}}, {"form": "E", "emptiest_Ti_site_before_it_was_emptied": {"height_A": 2.79, "neighbours_A": {"N": [1.99, 2.09, 2.09, 2.12, 2.12, 2.14]}, "next_atom_beyond_those_A": 2.86, "Voronoi_volume_A3": 9.2}, "nearest_atom_to_that_site_now_A": 1.99, "over_the_lowest_form_eV": {"r²SCAN": 1.44}}, {"form": "F", "emptiest_Ti_site_before_it_was_emptied": {"height_A": 0.0, "neighbours_A": {"N": [2.17, 2.17, 2.17, 2.17, 2.34, 2.34]}, "next_atom_beyond_those_A": 2.91, "Voronoi_volume_A3": 11.7}, "nearest_atom_to_that_site_now_A": 2.29, "over_the_lowest_form_eV": {"r²SCAN": 1.61}}, {"form": "G", "emptiest_Ti_site_before_it_was_emptied": {"height_A": 0.0, "neighbours_A": {"N": [2.17, 2.17, 2.17, 2.17, 2.34, 2.34]}, "next_atom_beyond_those_A": 2.91, "Voronoi_volume_A3": 11.7}, "nearest_atom_to_that_site_now_A": 1.65, "host_atoms_well_off_their_sites": 1, "over_the_lowest_form_eV": {"r²SCAN": 1.64}}, {"form": "H", "emptiest_Ti_site_before_it_was_emptied": {"height_A": 1.25, "neighbours_A": {"N": [2.0, 2.05, 2.05, 2.2, 2.2], "Ti": [2.5]}, "next_atom_beyond_those_A": 2.86, "Voronoi_volume_A3": 10.4}, "nearest_atom_to_that_site_now_A": 1.89, "host_atoms_well_off_their_sites": 1, "over_the_lowest_form_eV": {"r²SCAN": 1.75}}], "main_hops": [{"hop": 1, "between_forms": ["A", "H"], "atoms_that_move_A": [["Ti", 1.43]], "Ti_at_the_top": {"height_A": 1.12, "neighbours_A": {"N": [1.9, 1.97, 1.97]}, "next_atom_beyond_those_A": 2.29, "Voronoi_volume_A3": 11.3, "Bader_charge_e": 1.89}, "top_over_its_two_ends_eV": {"r²SCAN": [1.81, 0.06]}, "top_over_the_lowest_form_eV": {"r²SCAN": 1.81}}, {"hop": 2, "between_forms": ["H", "D"], "atoms_that_move_A": [["Ti", 1.75]], "Ti_at_the_top": {"height_A": 1.07, "neighbours_A": {"N": [1.91, 1.94, 2.01]}, "next_atom_beyond_those_A": 2.57, "Voronoi_volume_A3": 11.6, "Bader_charge_e": 1.84}, "top_over_its_two_ends_eV": {"r²SCAN": [0.78, 1.45]}, "top_over_the_lowest_form_eV": {"r²SCAN": 2.53}}, {"hop": 3, "between_forms": ["A", "E"], "atoms_that_move_A": [["Ti", 2.61]], "Ti_at_the_top": {"height_A": 1.6, "neighbours_A": {"N": [1.86, 1.86]}, "next_atom_beyond_those_A": 2.19, "Voronoi_volume_A3": 11.7, "Bader_charge_e": 1.41}, "top_over_its_two_ends_eV": {"r²SCAN": [3.32, 1.88]}, "top_over_the_lowest_form_eV": {"r²SCAN": 3.32}}, {"hop": 4, "between_forms": ["A", "B"], "atoms_that_move_A": [["Ti", 2.69]], "Ti_at_the_top": {"height_A": 2.52, "neighbours_A": {"N": [1.88, 1.88]}, "next_atom_beyond_those_A": 2.14, "Voronoi_volume_A3": 11.1, "Bader_charge_e": 1.74}, "top_over_its_two_ends_eV": {"r²SCAN": [3.61, 3.3]}, "top_over_the_lowest_form_eV": {"r²SCAN": 3.61}}, {"hop": 5, "between_forms": ["B", "C"], "atoms_that_move_A": [["Ti", 2.78]], "Ti_at_the_top": {"height_A": 3.78, "neighbours_A": {"N": [1.87, 1.88, 2.01, 2.16]}, "next_atom_beyond_those_A": 2.45, "Voronoi_volume_A3": 10.9, "Bader_charge_e": 1.82}, "top_over_its_two_ends_eV": {"r²SCAN": [3.63, 3.16]}, "top_over_the_lowest_form_eV": {"r²SCAN": 3.95}}, {"hop": 6, "between_forms": ["C", "E"], "atoms_that_move_A": [["Ti", 2.92]], "Ti_at_the_top": {"height_A": 3.2, "neighbours_A": {"N": [1.86, 1.86, 1.92, 2.14]}, "next_atom_beyond_those_A": 2.6, "Voronoi_volume_A3": 10.5, "Bader_charge_e": 1.9}, "top_over_its_two_ends_eV": {"r²SCAN": [3.54, 2.9]}, "top_over_the_lowest_form_eV": {"r²SCAN": 4.34}}], "lowest_route_along_[1-10]": {"hops_in_a_repeat": 4, "repeat_A": {"[1-10]": 2.99, "[11-1]": 0.0}, "highest_hop": 2, "migration_barrier_eV": {"r²SCAN": 2.53, "PBEsol": 2.56, "RPBE": 2.06}}, "lowest_route_along_[11-1]": {"hops_in_a_repeat": 4, "repeat_A": {"[1-10]": 2.99, "[11-1]": 7.33}, "highest_hop": 6, "migration_barrier_eV": {"r²SCAN": 4.34, "PBEsol": 4.64, "RPBE": 3.89}}}], "result": {"in the perfect crystal": {"migration_barrier_eV": {"r²SCAN": 3.87, "PBEsol": 4.01, "RPBE": 3.53}}, "along [1-10]": {"migration_barrier_eV": {"r²SCAN": 2.53, "PBEsol": 2.56, "RPBE": 2.06}}, "along [11-1]": {"migration_barrier_eV": {"r²SCAN": 4.34, "PBEsol": 4.64, "RPBE": 3.89}}, "segregation_energy_eV_negative_if_bound": {"r²SCAN": -0.58, "PBEsol": -0.62, "RPBE": -0.44}, "easiest_top_over_the_lowest_state_in_the_perfect_crystal_eV": {"r²SCAN": 1.95, "PBEsol": 1.94, "RPBE": 1.62}, "easiest_direction_less_the_perfect_crystal_eV": {"r²SCAN": -1.34, "PBEsol": -1.45, "RPBE": -1.47}, "agreement": "The methods agree on the sign. In r²SCAN, PBEsol and RPBE the migration barrier is lower along the boundary. They span 0.13 eV, or 9% of the largest.", "with_the_segregation_energy_counted": {"about": "That difference plus the segregation energy is the change in the activation energy of the flux that this defect carries, while it's dilute and in equilibrium with the perfect crystal. A strongly bound one soon fills its sites, and then gains less. Another defect may carry more.", "easiest_direction_less_the_perfect_crystal_eV": {"r²SCAN": -1.92, "PBEsol": -2.07, "RPBE": -1.92}, "agreement": "The methods agree on the sign. In r²SCAN, PBEsol and RPBE that flux has a lower activation energy along the boundary. They span 0.15 eV, or 7% of the largest."}, "log10_rates": {"about": "The common logarithm of (kT/h) exp(−E/kT), per second, with that migration barrier as E. The prefactor is assumed, and entropies and correlation are left out, so it may be off by a few powers of ten. It's for a defect that is already there.", "at_100_C": {"easiest direction": {"r²SCAN": -21.3, "PBEsol": -21.7, "RPBE": -14.9, "spread": 6.8}, "perfect crystal": {"r²SCAN": -39.4, "PBEsol": -41.3, "RPBE": -34.8, "spread": 6.5}}, "at_400_C": {"easiest direction": {"r²SCAN": -5.8, "PBEsol": -6.0, "RPBE": -2.3, "spread": 3.7}, "perfect crystal": {"r²SCAN": -15.8, "PBEsol": -16.9, "RPBE": -13.3, "spread": 3.6}}}}, "structures": {"of": "the Ti vacancy, at the boundary, relaxed in r²SCAN", "cell_A": [[5.9852, 7.3304, 0.0], [-5.9852, 7.3304, 0.0], [0.0, 0.0, 26.7566]], "boundary_at_z_A": 13.38, "symbols": "N N N N N N N N N N N N N N N N N N N N Ti Ti Ti Ti Ti Ti Ti Ti Ti Ti Ti Ti Ti Ti Ti Ti Ti Ti Ti Ti N N N N N N N N N N N N N N N N N N N N N N N N N N N N N N N N N N N N N N N N N N N N N N N N N N N N N N N N N N N N N N N N N N N N N N N N N N N N N N N N N N N N N N N N N N N N N N N N N N N N Ti Ti Ti Ti Ti Ti Ti Ti Ti Ti Ti Ti Ti Ti Ti Ti Ti Ti Ti Ti Ti Ti Ti Ti Ti Ti Ti Ti Ti Ti Ti Ti Ti Ti Ti Ti Ti Ti Ti Ti Ti Ti Ti Ti Ti Ti Ti Ti Ti Ti Ti Ti Ti Ti Ti Ti Ti Ti Ti Ti Ti Ti Ti Ti Ti Ti Ti Ti Ti Ti Ti Ti Ti Ti Ti Ti Ti Ti Ti Ti Ti Ti Ti Ti Ti Ti Ti Ti Ti Ti Ti Ti Ti Ti Ti Ti Ti Ti Ti", "lowest_form_A": [[-2.24, 7.58, 0.0], [-0.75, 12.22, 1.2], [-2.24, 9.83, 1.9], [-2.24, 9.83, 24.85], [-0.75, 12.22, 25.56], [0.75, 0.25, 0.0], [2.24, 4.88, 1.2], [0.75, 2.5, 1.9], [0.75, 2.5, 24.85], [2.24, 4.88, 25.56], [0.75, 7.58, 0.0], [2.24, 12.22, 1.2], [0.75, 9.83, 1.9], [0.75, 9.83, 24.85], [2.24, 12.22, 25.56], [3.74, 7.58, 0.0], [5.24, 12.22, 1.2], [3.74, 9.83, 1.9], [3.74, 9.83, 24.85], [5.24, 12.22, 25.56], [-2.24, 11.2, 0.0], [-0.75, 8.59, 1.25], [-2.24, 13.46, 1.82], [-2.24, 13.46, 24.94], [-0.75, 8.59, 25.5], [0.75, 3.87, 0.0], [2.24, 1.26, 1.25], [0.75, 6.13, 1.82], [0.75, 6.13, 24.94], [2.24, 1.26, 25.5], [0.75, 11.2, 0.0], [2.24, 8.59, 1.25], [0.75, 13.46, 1.82], [0.75, 13.46, 24.94], [2.24, 8.59, 25.5], [3.74, 11.2, 0.0], [5.24, 8.59, 1.25], [3.74, 13.46, 1.82], [3.74, 13.46, 24.94], [5.24, 8.59, 25.5], [-0.75, 14.65, 2.8], [-2.24, 12.24, 3.66], [-0.75, 9.78, 4.56], [-2.24, 14.65, 5.42], [-0.75, 12.22, 6.26], [-2.24, 9.76, 7.16], [-0.74, 7.32, 8.0], [-2.24, 12.19, 8.89], [-0.74, 9.74, 9.75], [-2.24, 7.33, 10.59], [-0.7, 12.11, 11.49], [-2.24, 9.77, 12.19], [-0.66, 14.54, 13.42], [-2.24, 9.79, 14.57], [-0.76, 12.19, 15.2], [-2.25, 7.36, 16.17], [-0.75, 9.78, 17.0], [-2.24, 12.22, 17.88], [-0.75, 7.34, 18.77], [-2.24, 9.78, 19.6], [-0.75, 12.24, 20.5], [-2.24, 14.66, 21.34], [-0.75, 9.79, 22.2], [-2.24, 12.24, 23.1], [-0.75, 14.65, 23.95], [2.24, 7.32, 2.8], [0.75, 4.91, 3.66], [2.24, 2.45, 4.56], [0.75, 7.32, 5.42], [2.25, 4.89, 6.26], [0.75, 2.43, 7.16], [2.24, -0.01, 8.0], [0.75, 4.87, 8.85], [2.24, 2.41, 9.75], [0.73, -0.01, 10.61], [2.19, 4.78, 11.49], [0.72, 2.41, 12.18], [2.15, 7.21, 13.42], [0.76, 2.47, 14.57], [2.25, 4.86, 15.2], [0.75, 0.03, 16.16], [2.25, 2.45, 17.0], [0.76, 4.9, 17.9], [2.24, 0.02, 18.77], [0.75, 2.45, 19.6], [2.25, 4.9, 20.5], [0.75, 7.34, 21.34], [2.24, 2.46, 22.2], [0.75, 4.91, 23.1], [2.24, 7.32, 23.95], [2.24, 14.65, 2.8], [0.75, 12.24, 3.66], [2.24, 9.78, 4.56], [0.75, 14.66, 5.42], [2.24, 12.23, 6.25], [0.75, 9.76, 7.16], [2.25, 7.31, 8.01], [0.74, 12.2, 8.85], [2.25, 9.73, 9.72], [0.76, 7.32, 10.61], [2.25, 12.14, 11.49], [0.78, 9.74, 12.18], [2.26, 14.41, 13.37], [0.74, 9.8, 14.57], [2.25, 12.17, 15.28], [0.74, 7.36, 16.16], [2.24, 9.76, 17.01], [0.74, 12.23, 17.9], [2.25, 7.34, 18.74], [0.75, 9.78, 19.6], [2.24, 12.24, 20.5], [0.75, 14.67, 21.34], [2.24, 9.79, 22.2], [0.75, 12.24, 23.1], [2.24, 14.65, 23.96], [5.24, 14.65, 2.8], [3.74, 12.24, 3.66], [5.24, 9.78, 4.56], [3.74, 14.66, 5.42], [5.24, 12.23, 6.24], [3.74, 9.76, 7.14], [5.23, 7.31, 8.01], [3.74, 12.2, 8.84], [5.23, 9.73, 9.72], [3.74, 7.35, 10.59], [5.23, 12.14, 11.48], [3.74, 9.74, 12.18], [5.22, 14.41, 13.37], [3.74, 9.8, 14.58], [5.23, 12.17, 15.28], [3.74, 7.32, 16.06], [5.24, 9.76, 17.01], [3.74, 12.22, 17.92], [5.23, 7.34, 18.74], [3.74, 9.77, 19.6], [5.24, 12.24, 20.5], [3.74, 14.67, 21.35], [5.24, 9.79, 22.2], [3.74, 12.24, 23.1], [5.24, 14.65, 23.96], [-0.75, 11.0, 2.79], [-2.24, 8.55, 3.71], [-0.75, 13.46, 4.5], [-2.24, 10.99, 5.44], [-0.74, 8.56, 6.28], [-2.25, 13.42, 7.17], [-0.75, 10.99, 8.01], [-2.24, 8.53, 8.91], [-0.8, 13.43, 9.78], [-2.25, 11.07, 10.7], [-0.74, 8.52, 11.58], [-0.72, 10.8, 13.37], [-2.25, 13.55, 14.28], [-0.76, 8.56, 15.2], [-2.25, 11.05, 16.09], [-0.78, 13.45, 17.0], [-2.24, 8.56, 17.85], [-0.75, 11.01, 18.76], [-2.25, 13.43, 19.6], [-0.75, 8.57, 20.48], [-2.24, 11.0, 21.33], [-0.75, 13.46, 22.25], [-2.24, 8.56, 23.05], [-0.75, 11.01, 23.97], [2.25, 3.68, 2.79], [0.75, 1.22, 3.7], [2.25, 6.13, 4.5], [0.76, 3.66, 5.42], [2.24, 1.23, 6.28], [0.74, 6.08, 7.13], [2.24, 3.66, 8.01], [0.72, 1.17, 8.91], [2.3, 6.1, 9.78], [0.7, 3.59, 10.59], [2.24, 1.19, 11.58], [0.78, 6.02, 12.13], [2.21, 3.47, 13.37], [0.73, 6.08, 14.62], [2.25, 1.22, 15.2], [0.74, 3.67, 16.15], [2.27, 6.12, 17.0], [0.74, 1.21, 17.86], [2.25, 3.68, 18.76], [0.75, 6.1, 19.62], [2.24, 1.24, 20.48], [0.75, 3.67, 21.33], [2.25, 6.14, 22.25], [0.75, 1.23, 23.05], [2.25, 3.68, 23.97], [2.25, 11.0, 2.79], [0.75, 8.56, 3.7], [2.24, 13.46, 4.5], [0.74, 11.0, 5.42], [2.25, 8.55, 6.27], [0.75, 13.41, 7.13], [2.24, 10.99, 7.96], [0.77, 8.5, 8.91], [2.22, 13.41, 9.7], [0.79, 10.92, 10.59], [2.28, 8.4, 11.68], [0.72, 13.35, 12.13], [2.25, 10.79, 13.36], [0.76, 13.41, 14.62], [2.22, 8.55, 15.17], [0.75, 11.0, 16.15], [2.24, 13.45, 17.07], [0.75, 8.54, 17.86], [2.24, 11.0, 18.77], [0.74, 13.44, 19.62], [2.25, 8.57, 20.48], [0.74, 11.0, 21.33], [2.24, 13.47, 22.26], [0.75, 8.56, 23.05], [2.25, 11.01, 23.97], [5.24, 11.0, 2.79], [3.74, 8.55, 3.69], [5.24, 13.46, 4.5], [3.74, 10.98, 5.44], [5.24, 8.55, 6.27], [3.74, 13.43, 7.13], [5.24, 10.99, 7.96], [3.74, 8.59, 8.86], [5.25, 13.41, 9.7], [3.74, 10.96, 10.6], [5.2, 8.39, 11.69], [3.74, 13.39, 12.13], [5.23, 10.79, 13.36], [3.74, 13.42, 14.62], [5.25, 8.55, 15.17], [3.74, 11.01, 16.15], [5.24, 13.45, 17.07], [3.74, 8.56, 17.86], [5.24, 11.0, 18.77], [3.74, 13.44, 19.62], [5.24, 8.57, 20.48], [3.74, 11.0, 21.32], [5.24, 13.47, 22.26], [3.74, 8.56, 23.06], [5.24, 11.01, 23.97]], "top_of_the_easiest_route_A": [[-2.24, 7.58, 0.0], [-0.75, 12.22, 1.2], [-2.24, 9.83, 1.9], [-2.24, 9.83, 24.85], [-0.75, 12.22, 25.56], [0.75, 0.25, 0.0], [2.24, 4.88, 1.2], [0.75, 2.5, 1.9], [0.75, 2.5, 24.85], [2.24, 4.88, 25.56], [0.75, 7.58, 0.0], [2.24, 12.22, 1.2], [0.75, 9.83, 1.9], [0.75, 9.83, 24.85], [2.24, 12.22, 25.56], [3.74, 7.58, 0.0], [5.24, 12.22, 1.2], [3.74, 9.83, 1.9], [3.74, 9.83, 24.85], [5.24, 12.22, 25.56], [-2.24, 11.2, 0.0], [-0.75, 8.59, 1.25], [-2.24, 13.46, 1.82], [-2.24, 13.46, 24.94], [-0.75, 8.59, 25.5], [0.75, 3.87, 0.0], [2.24, 1.26, 1.25], [0.75, 6.13, 1.82], [0.75, 6.13, 24.94], [2.24, 1.26, 25.5], [0.75, 11.2, 0.0], [2.24, 8.59, 1.25], [0.75, 13.46, 1.82], [0.75, 13.46, 24.94], [2.24, 8.59, 25.5], [3.74, 11.2, 0.0], [5.24, 8.59, 1.25], [3.74, 13.46, 1.82], [3.74, 13.46, 24.94], [5.24, 8.59, 25.5], [-0.75, 14.66, 2.8], [-2.25, 12.26, 3.65], [-0.76, 9.81, 4.54], [-2.26, 14.69, 5.4], [-0.77, 12.26, 6.25], [-2.27, 9.81, 7.14], [-0.78, 7.37, 7.96], [-2.26, 12.26, 8.86], [-0.78, 9.83, 9.74], [-2.26, 7.38, 10.58], [-0.77, 12.33, 11.52], [-2.26, 9.86, 12.18], [-0.63, 14.34, 13.64], [-2.22, 9.71, 14.59], [-0.72, 12.08, 15.3], [-2.21, 7.29, 16.19], [-0.72, 9.7, 17.04], [-2.22, 12.15, 17.94], [-0.73, 7.29, 18.79], [-2.23, 9.72, 19.63], [-0.73, 12.19, 20.53], [-2.23, 14.63, 21.36], [-0.74, 9.76, 22.22], [-2.24, 12.22, 23.11], [-0.74, 14.64, 23.96], [2.24, 7.33, 2.79], [0.74, 4.93, 3.64], [2.24, 2.47, 4.55], [0.73, 7.36, 5.39], [2.23, 4.92, 6.24], [0.73, 2.48, 7.12], [2.22, 0.05, 7.98], [0.72, 4.92, 8.81], [2.22, 2.48, 9.73], [0.77, 0.03, 10.57], [2.17, 4.9, 11.42], [0.83, 2.53, 12.18], [2.34, 7.05, 13.46], [0.77, 2.37, 14.57], [2.26, 4.75, 15.27], [0.79, -0.05, 16.22], [2.27, 2.37, 17.04], [0.77, 4.83, 17.94], [2.27, -0.04, 18.8], [0.77, 2.4, 19.63], [2.26, 4.86, 20.53], [0.76, 7.3, 21.36], [2.25, 2.43, 22.22], [0.75, 4.89, 23.11], [2.25, 7.31, 23.96], [2.24, 14.66, 2.79], [0.74, 12.26, 3.64], [2.23, 9.81, 4.54], [0.74, 14.69, 5.4], [2.23, 12.26, 6.24], [0.72, 9.81, 7.12], [2.22, 7.37, 7.96], [0.72, 12.27, 8.84], [2.2, 9.83, 9.68], [0.71, 7.39, 10.56], [2.23, 12.22, 11.47], [0.7, 9.85, 12.17], [2.27, 14.36, 13.46], [0.78, 9.71, 14.58], [2.29, 12.08, 15.3], [0.77, 7.29, 16.19], [2.27, 9.7, 17.04], [0.77, 12.15, 17.95], [2.26, 7.28, 18.79], [0.77, 9.72, 19.63], [2.26, 12.19, 20.53], [0.76, 14.63, 21.36], [2.26, 9.76, 22.22], [0.76, 12.22, 23.11], [2.25, 14.64, 23.96], [5.23, 14.66, 2.79], [3.73, 12.26, 3.64], [5.23, 9.8, 4.54], [3.73, 14.69, 5.4], [5.22, 12.26, 6.21], [3.72, 9.82, 7.1], [5.21, 7.38, 7.97], [3.73, 12.24, 8.82], [5.21, 9.85, 9.62], [3.64, 7.4, 10.43], [5.23, 12.18, 11.47], [3.66, 9.7, 12.14], [5.26, 14.37, 13.43], [3.77, 9.7, 14.58], [5.27, 12.1, 15.31], [3.77, 7.26, 16.2], [5.26, 9.7, 17.05], [3.77, 12.16, 17.94], [5.26, 7.28, 18.8], [3.76, 9.72, 19.63], [5.25, 12.19, 20.52], [3.75, 14.63, 21.36], [5.25, 9.76, 22.22], [3.75, 12.22, 23.11], [5.24, 14.64, 23.96], [-0.75, 11.01, 2.79], [-2.25, 8.57, 3.7], [-0.76, 13.48, 4.49], [-2.26, 11.03, 5.41], [-0.76, 8.61, 6.26], [-2.27, 13.47, 7.13], [-0.78, 11.04, 8.0], [-2.27, 8.58, 8.88], [-0.78, 13.54, 9.72], [-2.28, 11.19, 10.69], [-0.8, 8.64, 11.47], [-0.72, 10.78, 13.41], [-2.22, 13.32, 14.68], [-0.72, 8.46, 15.18], [-2.22, 10.92, 16.18], [-0.72, 13.37, 17.11], [-2.22, 8.48, 17.88], [-0.73, 10.95, 18.81], [-2.23, 13.38, 19.65], [-0.73, 8.53, 20.5], [-2.23, 10.97, 21.35], [-0.74, 13.44, 22.27], [-2.24, 8.54, 23.06], [-0.74, 11.0, 23.98], [2.24, 3.68, 2.78], [0.74, 1.25, 3.7], [2.24, 6.15, 4.48], [0.75, 3.7, 5.39], [2.23, 1.26, 6.27], [0.72, 6.13, 7.08], [2.22, 3.7, 7.99], [0.69, 1.24, 8.91], [2.21, 6.13, 9.68], [0.66, 3.62, 10.59], [2.18, 1.32, 11.46], [0.76, 6.09, 12.11], [2.24, 3.43, 13.42], [0.78, 6.01, 14.64], [2.28, 1.12, 15.2], [0.77, 3.6, 16.17], [2.27, 6.04, 17.08], [0.78, 1.16, 17.89], [2.26, 3.62, 18.81], [0.76, 6.06, 19.65], [2.26, 1.2, 20.51], [0.76, 3.64, 21.35], [2.25, 6.11, 22.27], [0.76, 1.21, 23.07], [2.25, 3.67, 23.98], [2.24, 11.01, 2.78], [0.74, 8.57, 3.7], [2.23, 13.49, 4.48], [0.73, 11.03, 5.4], [2.23, 8.59, 6.24], [0.73, 13.47, 7.12], [2.21, 11.02, 7.97], [0.71, 8.55, 8.83], [2.26, 13.46, 9.66], [0.73, 11.1, 10.58], [2.13, 8.72, 11.33], [0.77, 13.49, 12.14], [2.24, 10.74, 13.41], [0.79, 13.34, 14.7], [2.27, 8.47, 15.23], [0.78, 10.91, 16.18], [2.27, 13.38, 17.1], [0.77, 8.48, 17.88], [2.27, 10.95, 18.8], [0.76, 13.39, 19.65], [2.26, 8.53, 20.51], [0.76, 10.97, 21.35], [2.26, 13.44, 22.27], [0.76, 8.54, 23.06], [2.25, 11.0, 23.98], [5.23, 11.01, 2.78], [3.73, 8.58, 3.68], [5.23, 13.47, 4.49], [3.73, 11.03, 5.4], [5.22, 8.59, 6.25], [3.72, 13.48, 7.1], [5.22, 11.07, 7.92], [3.77, 8.64, 8.84], [5.22, 13.47, 9.66], [3.76, 10.98, 10.61], [3.99, 7.13, 12.31], [3.74, 13.44, 12.14], [5.24, 10.6, 13.28], [3.79, 13.34, 14.66], [5.29, 8.46, 15.27], [3.78, 10.92, 16.16], [5.26, 13.38, 17.09], [3.76, 8.48, 17.89], [5.26, 10.95, 18.8], [3.76, 13.39, 19.65], [5.25, 8.53, 20.51], [3.75, 10.97, 21.35], [5.25, 13.44, 22.27], [3.75, 8.54, 23.06], [5.24, 11.0, 23.98]]}, "run_times": ["search for forms and paths on the learned potential PET-MAD (239 atoms): 1,941 s on 16 vCPUs (AMD EPYC).", "force constants on the learned potential PET-MAD, from which DFT's optimiser starts, 7 runs (239 atoms): 70 to 328 s each on 8 vCPUs (AMD EPYC, Intel Xeon).", "r²SCAN relaxations of forms, paths and saddles in the DFT code, 7 runs (239 atoms): 20 to 148 s each on one H100.", "search for forms and paths on the learned potential PET-MAD, 6 runs (127 to 239 atoms): 3 to 411 s each on 8 vCPUs (AMD EPYC, Intel Xeon).", "r²SCAN single point, with a search for lower electronic states, in the DFT code, 14 runs (239 atoms): 55 to 122 s each on one H100.", "PBEsol stresses of the perfect crystal, for its lattice, in the DFT code (2 atoms): 5 s on 16 vCPUs (AMD EPYC).", "PBEsol single point, with a search for lower electronic states, in the DFT code, 3 runs (239 atoms): 37 to 38 s each on one H100.", "RPBE stresses of the perfect crystal, for its lattice, in the DFT code (2 atoms): 5 s on 16 vCPUs (AMD EPYC).", "RPBE single point, with a search for lower electronic states, in the DFT code, 3 runs (239 atoms): 34 to 38 s each on one H100.", "r²SCAN single point, with a search for lower electronic states, in the DFT code, in which at least one calculation stopped for want of memory (240 atoms): 1,612 s on 16 vCPUs (AMD EPYC).", "r²SCAN single point, with a search for lower electronic states, in the DFT code (240 atoms): 59 s on one H200.", "PBEsol single point, with a search for lower electronic states, in the DFT code, 2 runs (128 to 240 atoms): 151 to 1,224 s each on 16 vCPUs (AMD EPYC).", "RPBE single point, with a search for lower electronic states, in the DFT code, 2 runs (128 to 240 atoms): 141 to 1,173 s each on 16 vCPUs (AMD EPYC).", "r²SCAN relaxations of forms, paths and saddles in the DFT code, 2 runs (127 atoms): 527 to 565 s each on 8 vCPUs (AMD EPYC).", "r²SCAN single point, with a search for lower electronic states, in the DFT code, 3 runs (127 to 128 atoms): 272 to 316 s each on 16 vCPUs (AMD EPYC).", "PBEsol single point, with a search for lower electronic states, in the DFT code, 2 runs (127 atoms): 18 to 22 s each on one H200.", "RPBE single point, with a search for lower electronic states, in the DFT code, 2 runs (127 atoms): 20 to 22 s each on one H200."]}